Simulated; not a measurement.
{"formula": "ScCoNiP2", "space_group": "I-4m2", "property": "magnetic moments under pressure", "method": {"name": "r²SCAN, from cells of slightly less and more volume with the shape and atoms relaxed, at 0 K", "program": "dft", "known_error": "In our tests of r²SCAN on three strongly magnetic metals, the net moment's fall with pressure was within 12% of the measured one in two of them, but three times too small in YFe₂, and in 29 crystals whose d ln m/d ln V was 1 or more, another meta-GGA found no magnetic order in half, and typically differed by a factor of two in the rest."}, "notes": ["The remaining notes are on the crystal's structure and ground state.", "r²SCAN puts the magnetic metals Cr, Fe and Co too low in energy beside many of their compounds, so one that has been made can seem unstable, most of all where that element is among its competing phases.", "r²SCAN can give a metal moments that are too large, or that the real one lacks, and can choose the wrong order."], "structure": {"cell": {"a": 3.697, "c": 9.349}, "sites": [["Sc", "2a", 0, 0, 0], ["Co", "2c", 0, 0.5, 0.25], ["Ni", "2d", 0, 0.5, 0.75], ["P", "4e", 0, 0, 0.3819]], "relaxed_in": "r²SCAN", "starting_structure": "a calculated one from the Alexandria database"}, "values": {"log_moment_slope_with_log_volume": 1.48, "hydrostatic_bulk_modulus_GPa": 168}, "ground_state": {"method": "r²SCAN", "program": "dft", "energy_above_hull_meV_per_atom": 35, "magnetic_order": "antiferromagnetic"}, "notes_on_the_results": {"notes": ["With 2% less and more volume (steps of 0.02 in ln V), and the shape and atoms relaxed, in the same magnetic order, the pressure changes by +3.52 and −3.21 GPa, which is a bulk modulus of 168 GPa. Each 1% of volume changes a by 0.38% and c by 0.24%.", "The integral of the spin density's size, which is 0.32 μB per atom, changes by −2.97% when squeezed and by +2.96% when stretched, so d ln m/d ln V is 1.48."]}, "run_times": {"this_property": ["r²SCAN relaxation in a fixed cell, 5 runs (10 atoms, 726 k-points, spin-polarised): from 17 s (1 step) to 40 s (3 steps) on 16 vCPUs, summing to 2.1 min."]}}